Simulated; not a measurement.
{"formula": "La2Y3Si4", "space_group": "P2_1/c", "property": "surface energy and work function", "of": {"face": "(1 0 0)", "termination": "Si, with La at 0.90 Å beneath it as cut"}, "method": {"name": "r²SCAN on a slab", "program": "dft", "known_error": "In our r²SCAN tests on four faces of Fe and Ni, work functions were 0.25 to 1.0 eV too low, and Fe's mean surface energy matched measurement; other magnets' are untested."}, "notes": ["The slab was started in the crystal's magnetic order, and no other was tried at the face.", "The surface stress is rough: in our test on one face of a metal, it went from 0.8 to 1.9 N/m with the mesh and the thickness.", "The slab is bare and stoichiometric. A learned potential (PET-OMat) chose its cut and starting positions, from which r²SCAN relaxed it. A reconstruction may have been missed, and no other thickness was tried."], "caution": "The crystal's structure or ground state is in some doubt; see the notes after the results.", "values": {"surface_energy_J_per_m2": 1.05, "work_function_eV": 4.08, "tensile_surface_stress_averaged_over_directions_N_per_m": 0.3, "outer_atoms_move_out_from_slab_middle_A": {"Si": -0.26}}, "structure": {"cell": {"a": 7.834, "b": 7.899, "c": 7.604, "beta": 106.78}, "sites": [["La", "4e", 0.302, 0.1761, 0.4176], ["Y", "2a", 0, 0, 0], ["Y", "4e", 0.2542, 0.6791, 0.2448], ["Si", "4e", 0.0054, 0.1201, 0.6255], ["Si", "4e", 0.4215, 0.5306, 0.6185]], "relaxed_in": "r²SCAN", "starting_structure": "a calculated one from the Alexandria database", "slab": {"atoms": 36, "thickness_A": 15.0, "surface_cell": {"a": 7.6, "b": 7.9, "gamma": 90.0}}}, "ground_state": {"method": "r²SCAN", "program": "dft", "energy_above_hull_meV_per_atom": 0, "magnetic_order": "ferromagnetic", "kind_of_order_is_decided_in_this_method": false}, "notes_on_the_results": {"notes": ["The cut breaks 6.7 La–Si (3.24 Å), 6.7 La–Y (3.85 Å), 6.7 Y–Si (2.96 Å), 3.3 La–La (4.09 Å) and 3.3 Si–Si (2.50 Å) bonds per nm², besides 6.7 La–Si (3.75 Å) contacts, for the two new faces together.", "The remaining notes are on the crystal's structure and ground state.", "The magnetic order is undecided, since the lowest states are too close to rank with confidence. DFT often gives a metal weak moments that the real one lacks, so this one's may not be real."]}, "run_times": {"this_property": ["The learned potential PET-OMat, first guess at the structure, which DFT may not use (18 atoms): 8 s on 4 vCPUs (Intel Xeon).", "The learned potential PET-OMat, screening and relaxations of candidate slabs, 3 runs (at most 96 atoms): from 49 s (1 face) to 2.8 min (15 faces) on 16 vCPUs, summing to 4.8 min.", "r²SCAN relaxation in a fixed cell, 5 runs (spin-polarised, cell with vacuum, 5 steps): from 2.0 min (36 atoms, 25 k-points) to 7.7 min (72 atoms, 15 k-points) on 16 vCPUs, summing to 23 min.", "r²SCAN single point, 8 runs (spin-polarised): from 1.8 min (18 atoms, 441 k-points) to 7.8 min (72 atoms, 28 k-points, cell with vacuum) on 16 vCPUs (AMD EPYC), summing to 31 min.", "Together these used 15 vCPU-hours.", "These runs were for 4 cuts of its faces together."]}}